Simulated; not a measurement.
{"formula": "As4Se2S3", "space_group": "C2/c", "property": "vacancy", "of": {"defect": "As vacancy", "charge": 0}, "method": {"name": "r²SCAN+rVV10 supercell, relaxed in a fixed cell", "program": "dft", "known_error": "In 25 pure metals the vacancy's energy was 0.3 eV from the measured one on average and up to 1.1 eV off, and five vacancies other than O's in compounds with a gap were 0.2 to 1.1 eV too low; no alloy or metallic compound was checked, and of magnetic compounds only two oxides, whose O vacancies were 0.3 and 0.9 eV too high."}, "notes": ["Only the neutral defect was calculated, though in a crystal with a gap a charged one may cost less.", "An element's sites are numbered in the order in which the structure lists them."], "caution": "The crystal's structure or ground state is in some doubt; see the notes after the results.", "values": {"formation_energy_with_its_atom_put_in_its_element_eV": null, "element_as": null, "change_of_net_moment_muB": null}, "structure": {"cell": {"a": 9.996, "b": 11.161, "c": 8.758, "beta": 109.2}, "sites": [["As", "8f", 0.1029, 0.0693, 0.1504], ["As", "8f", 0.1064, 0.4435, 0.4834], ["Se", "8f", 0.1782, 0.3725, 0.9019], ["S", "4e", 0, 0.3389, 0.25], ["S", "8f", 0.0788, 0.1266, 0.5742]], "relaxed_in": "r²SCAN+rVV10", "starting_structure": "a calculated one from the Alexandria database"}, "ground_state": {"method": "r²SCAN+rVV10", "program": "dft", "energy_above_hull_meV_per_atom": 93, "magnetic_order": "none"}, "notes_on_the_results": {"notes": ["Its energy isn't settled. Of the 52 atoms over 5.1 Å away, it moves 11 by more than the 0.5 Å that is allowed. The largest such move is As's 1.71 Å, so the supercell may be too small for it, or the crystal unstable. The crystal itself has a lower form, into which the defect lets it relax. With the atom put back, the supercell of 72 atoms relaxes to 4 meV per atom under the crystal, or 0.26 eV in all. There Se has moved furthest, by 1.34 Å, and to within 0.1 Å the space group is P1. In a supercell of 72 atoms that repeats every 11.2 Å, the calculation gave 0.16 eV for the vacancy on As2, against grey As (space group R-3m). That is after 0.19 eV was taken off, by an estimate, for electrons or holes that crowd the bands. The vacancy is set against the supercell relaxed without it, which lies 0.26 eV under the undistorted crystal. The cell's net moment changed by 0.67 μB. A lone vacancy's energy in this crystal may be very different, so nothing here counts as a value. A learned potential (PET-OMat) gave DFT its first guess. Seven further starting structures for DFT had a new bond between two of the vacancy's anions, or one anion moved into the empty site. Those gave no clearly lower form.", "The remaining notes are on the crystal's structure and ground state.", "At its size, the gap in r²SCAN+rVV10 is typically 20 to 40% too narrow, by our tests, and can be under half the real one."]}, "run_times": {"this_property": ["The learned potential PET-OMat, relaxations of a supercell with a vacancy (71 atoms, 2 defect positions): 91 s on 16 vCPUs (Intel Xeon).", "r²SCAN+rVV10 relaxation in a fixed cell, 25 runs (9 k-points): from 2.0 min (71 atoms, spin-polarised, 2 steps) to 8.3 min (71 atoms, spin-polarised, 19 steps) on 16 vCPUs (AMD EPYC), summing to 2.1 h.", "r²SCAN+rVV10 single point, 30 runs: from 29 s (18 atoms, 120 k-points) to 11 min (71 atoms, 9 k-points, spin-polarised) on 16 vCPUs (AMD EPYC), summing to 62 min.", "r²SCAN+rVV10 single point (18 atoms, 36 k-points): 19 s on 4 vCPUs (AMD EPYC).", "Together these used 50 vCPU-hours.", "Its runs, timed or not, include those on the perfect crystal, but not any shared ones behind its element's energy."]}}